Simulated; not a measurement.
{"material": "amorphous SiO₂/largely crystalline HfO₂ with an oxide layer of 50% Mg and 50% Sc", "family": "dipole layers between amorphous silica and largely crystalline hafnia", "design": {"dopant": "Sc", "codopant": "Mg", "share": 50}, "added_cations_1e14_per_cm2": {"Mg": 3.63, "Sc": 3.63}, "method": "Learned potentials made this structure. NEP89 quenched the two films, and PET-MAD relaxed them, and then, with every mass set to 25 u, melted the middle of the stack at 5000 K, held it at 3200 K for 4.5 ps, cooled it to 1400 K in 9 ps and then to 100 K, and relaxed it. r²SCAN at 500 eV (PAW, Γ point, dipole correction) then relaxed it for up to 12 steps, towards 0.12 eV/Å. Atoms tagged 0 stayed where the potentials put them, and those tagged 2 moved as one body. The undoped stacks' and crystalline oxides' values were calculated beforehand in the DFT code, with the same PAW files. A threshold shift is the vacuum step of a blank, which is the same stack with a layer of HfO₂, less this stack's.", "check_against_measurements": "This method missed its check: for six elements, differences between mean shifts were 0.32 V off, where 0.25 was allowed and predicting no change gives 0.44. That supports a large change's direction, and not its size. The other quantities are unchecked. Measured with Sc alone, in other stacks: −0.05 V for a whole film of its oxide, with fixed charge taken out (Adachi et al., ECS Transactions 11(4), 157, 2007).", "limits": "There is no silicon channel, gate metal or fixed charge, and the layer was put at the interface by hand. The potentials have no explicit long-range electrostatics. PET-MAD's energies favour large dipoles more than r²SCAN's do, so it probably exaggerates differences between layers. The slab's free faces can set its gap. The melt's height is fixed by an assumed volume for each oxide, which the added thickness mostly repeats.", "note": "This is one small glass. Its step scatters from glass to glass by 0.6 to 1.2 V, depending on the layer, so only the mean of many is a prediction. A state's shares are as the DFT code divides it among the atoms, and another division would give other shares.", "zero_of_the_shifts": "The blank only adds HfO₂ to HfO₂, which should shift nothing, yet its vacuum step lies 0.26 ± 0.05 V from that of the stack with no layer, for an unknown cause. So the zero of these shifts is unsure by about that much, and those from the blank were mostly more negative than the measured ones.", "threshold_shift_of_all_cells_V": {"mean": -0.277, "standard_error": 0.072, "cells": 128, "mean_from_the_stack_with_no_layer": -0.012}, "r2SCAN": {"vacuum_step_hafnia_less_silica_eV": -0.548, "slab_gap_eV": 3.479, "highest_filled_state_shares": {"O": 0.93, "Si": 0.0, "Hf": 0.07, "Sc": 0.0, "Mg": 0.0}, "lowest_empty_state_shares": {"O": 0.46, "Si": 0.03, "Hf": 0.21, "Sc": 0.23, "Mg": 0.07}, "threshold_shift_V": -1.127, "largest_force_left_eV_per_angstrom": 0.097, "dopants": {"Mg": {"effective_coordination_number": 3.76, "oxygen_bond_angstrom": 1.973, "share_of_its_oxygens_on_Si": 0.67, "share_of_its_oxygens_on_Hf": 0.42}, "Sc": {"effective_coordination_number": 5.05, "oxygen_bond_angstrom": 2.122, "share_of_its_oxygens_on_Si": 0.58, "share_of_its_oxygens_on_Hf": 0.68}}, "Si_O_Si_bridges": 38, "oxygens_on_one_Si": 20, "O_O_bonds": 0}, "structure_from_the_learned_potentials": {"cell_angstrom": [10.5, 10.5, 29.0], "elements": "O O O Si O O O Si Si Si O O O O Si O O O O O O O O O O Si Si O O O Si Si O Si O O Si O O O Si Si Si O Si O O Si O O O O O O O O Si O Si O O Si Si O Si O Si Si O Si O O O Hf O O Hf O O Hf O O O Hf O O Hf Hf Hf O O Hf Hf O O O Hf Hf O O O O O O O Hf O Hf Hf Hf O O O O O O O Hf O O Hf O O Hf O Hf O O O Hf Hf O Hf O O O O O O O O Hf Hf O O O Sc Sc Sc Mg O O Mg O Sc Mg O O O O Mg O", "tags": "100111011010110110000010100110101110001000001010011100100010110000110111221221111112122221112211212222122111121212221111221121111111212112222121111111111111111111", "positions_angstrom": [[6.577, 10.273, 14.103], [8.244, 7.063, 5.402], [1.873, 1.411, 7.221], [2.315, 3.528, 17.044], [0.261, 1.408, 14.021], [2.451, 5.972, 10.326], [1.326, 9.439, 7.49], [7.388, 6.772, 10.879], [9.709, 2.593, 9.869], [7.905, 9.722, 8.697], [8.233, 2.889, 16.003], [9.821, 8.393, 6.68], [7.376, 2.245, 13.581], [1.663, 10.38, 12.411], [4.308, 3.884, 6.61], [2.348, 9.612, 9.907], [6.141, 2.481, 9.614], [9.495, 9.501, 9.027], [7.973, 9.884, 5.486], [5.726, 4.216, 5.887], [7.394, 2.097, 5.754], [3.8, 10.243, 7.715], [10.144, 1.474, 16.891], [7.485, 3.846, 7.803], [7.357, 5.878, 9.515], [7.238, 3.66, 6.19], [0.405, 1.994, 6.97], [0.152, 2.452, 11.14], [8.56, 7.824, 10.944], [1.698, 5.361, 7.957], [4.929, 7.698, 12.107], [2.68, 9.256, 8.338], [4.286, 3.966, 10.772], [0.843, 10.383, 13.856], [8.393, 1.762, 10.588], [7.784, 0.582, 7.816], [1.443, 4.853, 6.426], [3.001, 4.612, 5.916], [3.425, 4.596, 17.457], [8.394, 4.509, 5.412], [8.338, 4.94, 8.661], [3.43, 1.327, 7.611], [1.965, 6.646, 8.896], [0.536, 7.417, 8.953], [6.183, 1.125, 13.34], [4.382, 4.26, 8.214], [9.296, 4.159, 9.702], [0.031, 8.687, 8.083], [7.431, 8.528, 7.659], [3.783, 8.805, 11.917], [2.432, 9.954, 17.628], [5.935, 7.551, 10.875], [0.649, 3.451, 6.334], [0.347, 5.81, 5.623], [6.934, 10.18, 9.89], [4.195, 2.248, 6.523], [9.213, 5.822, 5.938], [9.158, 5.789, 7.565], [6.836, 1.237, 10.394], [9.852, 1.128, 6.09], [5.619, 7.782, 13.547], [2.26, 9.179, 11.482], [8.248, 0.815, 6.262], [3.086, 7.684, 8.277], [8.273, 8.459, 6.243], [10.147, 2.132, 8.366], [3.357, 5.108, 11.403], [4.697, 3.186, 9.415], [3.798, 1.894, 9.083], [8.566, 1.846, 17.18], [1.264, 7.933, 11.738], [7.48, 5.752, 12.164], [9.163, 1.083, 21.322], [5.239, 9.919, 22.023], [9.69, 3.92, 13.628], [3.965, 2.777, 23.221], [5.438, 6.24, 21.711], [4.602, 9.78, 16.172], [9.477, 7.97, 20.808], [0.281, 6.106, 17.812], [2.342, 4.534, 12.519], [4.581, 4.281, 14.732], [0.574, 2.127, 19.805], [2.859, 7.802, 22.967], [9.616, 5.428, 15.821], [1.071, 4.453, 21.528], [5.332, 2.707, 21.68], [7.793, 1.04, 22.859], [0.401, 6.449, 21.51], [10.13, 6.766, 13.463], [5.123, 6.097, 19.66], [4.21, 0.7, 17.528], [2.619, 4.456, 22.83], [3.42, 9.757, 23.416], [8.831, 3.903, 20.978], [7.338, 6.821, 20.637], [0.0, 2.651, 21.787], [7.395, 4.195, 19.423], [6.038, 8.188, 22.512], [6.887, 6.027, 23.208], [3.825, 4.36, 21.185], [6.353, 4.425, 21.304], [2.536, 2.015, 17.698], [8.753, 9.561, 22.821], [1.164, 8.397, 22.058], [8.105, 8.028, 19.136], [7.042, 9.454, 19.95], [3.063, 8.848, 19.532], [7.833, 6.082, 16.727], [8.014, 7.661, 22.382], [8.55, 2.628, 18.631], [9.161, 2.71, 23.34], [6.459, 4.776, 17.573], [1.488, 2.786, 23.393], [1.589, 6.211, 23.272], [1.143, 0.794, 21.852], [4.516, 10.136, 19.22], [7.636, 0.853, 19.546], [6.239, 2.558, 19.603], [9.388, 7.704, 17.377], [10.25, 9.89, 21.259], [3.892, 7.83, 21.309], [1.97, 3.262, 15.441], [6.097, 3.147, 15.275], [6.176, 0.097, 23.598], [8.544, 5.563, 13.805], [4.502, 7.14, 15.847], [0.82, 4.144, 17.42], [8.012, 7.48, 15.074], [4.758, 6.041, 17.81], [0.804, 0.79, 18.512], [6.691, 7.492, 17.656], [7.925, 4.353, 22.706], [8.817, 5.575, 18.516], [6.456, 0.978, 21.294], [9.474, 10.242, 19.246], [7.564, 0.609, 17.505], [6.686, 2.792, 23.189], [9.317, 6.086, 22.718], [3.842, 0.98, 21.345], [4.044, 6.068, 23.23], [2.918, 8.475, 16.255], [2.718, 1.176, 22.991], [1.346, 9.746, 19.832], [4.89, 1.89, 13.967], [10.013, 9.421, 13.788], [10.046, 7.903, 15.289], [9.43, 2.199, 12.724], [10.372, 3.363, 15.572], [3.225, 3.21, 13.934], [3.307, 7.544, 18.097], [6.951, 5.142, 15.0], [1.114, 6.09, 12.437], [6.01, 0.989, 11.741], [6.182, 8.756, 15.231], [9.856, 8.319, 12.18], [0.978, 6.586, 19.559], [5.298, 2.129, 16.739], [4.224, 6.193, 12.279], [1.244, 7.214, 16.3], [5.123, 6.018, 14.329], [1.76, 9.623, 14.961]]}, "structure_after_r2SCAN": {"cell_angstrom": [10.5, 10.5, 29.0], "elements": "O O O Si O O O Si Si Si O O O O Si O O O O O O O O O O Si Si O O O Si Si O Si O O Si O O O Si Si Si O Si O O Si O O O O O O O O Si O Si O O Si Si O Si O Si Si O Si O O O Hf O O Hf O O Hf O O O Hf O O Hf Hf Hf O O Hf Hf O O O Hf Hf O O O O O O O Hf O Hf Hf Hf O O O O O O O Hf O O Hf O O Hf O Hf O O O Hf Hf O Hf O O O O O O O O Hf Hf O O O Sc Sc Sc Mg O O Mg O Sc Mg O O O O Mg O", "tags": "100111011010110110000010100110101110001000001010011100100010110000110111221221111112122221112211212222122111121212221111221121111111212112222121111111111111111111", "positions_angstrom": [[6.614, 10.51, 14.19], [8.244, 7.063, 5.402], [1.873, 1.411, 7.221], [2.35, 3.842, 17.037], [0.358, 1.624, 13.955], [2.45, 6.009, 10.322], [1.326, 9.439, 7.49], [7.425, 6.809, 10.826], [9.716, 2.608, 9.866], [7.905, 9.722, 8.697], [8.226, 3.195, 15.904], [9.821, 8.393, 6.68], [7.4, 2.446, 13.527], [1.801, 10.542, 12.373], [4.308, 3.884, 6.61], [2.335, 9.702, 9.868], [6.132, 2.503, 9.632], [9.495, 9.501, 9.027], [7.973, 9.884, 5.486], [5.726, 4.216, 5.887], [7.394, 2.097, 5.754], [3.8, 10.243, 7.715], [10.151, 1.855, 16.832], [7.485, 3.846, 7.803], [7.343, 5.875, 9.492], [7.238, 3.66, 6.19], [0.405, 1.994, 6.97], [0.162, 2.501, 11.137], [8.636, 7.816, 10.846], [1.698, 5.361, 7.957], [5.013, 7.84, 12.019], [2.68, 9.256, 8.338], [4.282, 4.018, 10.771], [0.829, 10.589, 13.714], [8.404, 1.79, 10.555], [7.784, 0.582, 7.816], [1.443, 4.853, 6.426], [3.001, 4.612, 5.916], [3.479, 4.9, 17.409], [8.394, 4.509, 5.412], [8.338, 4.94, 8.661], [3.43, 1.327, 7.611], [1.965, 6.646, 8.896], [0.536, 7.417, 8.953], [6.215, 1.311, 13.348], [4.382, 4.26, 8.214], [9.308, 4.177, 9.692], [0.031, 8.687, 8.083], [7.431, 8.528, 7.659], [3.885, 8.957, 11.8], [2.399, 10.247, 17.514], [6.007, 7.642, 10.786], [0.649, 3.451, 6.334], [0.347, 5.81, 5.623], [6.944, 10.206, 9.89], [4.195, 2.248, 6.523], [9.213, 5.822, 5.938], [9.158, 5.789, 7.565], [6.852, 1.264, 10.402], [9.852, 1.128, 6.09], [5.7, 7.98, 13.453], [2.344, 9.314, 11.45], [8.248, 0.815, 6.262], [3.086, 7.684, 8.277], [8.273, 8.459, 6.243], [10.147, 2.132, 8.366], [3.401, 5.206, 11.4], [4.684, 3.197, 9.431], [3.798, 1.894, 9.083], [8.562, 2.188, 17.106], [1.362, 8.068, 11.731], [7.494, 5.842, 12.139], [9.138, 1.47, 21.234], [5.214, 10.306, 21.935], [9.749, 4.164, 13.604], [3.941, 3.164, 23.133], [5.414, 6.627, 21.622], [4.568, 10.037, 16.097], [9.461, 8.353, 20.708], [0.289, 6.445, 17.757], [2.402, 4.684, 12.551], [4.611, 4.52, 14.687], [0.545, 2.514, 19.719], [2.834, 8.189, 22.879], [9.634, 5.664, 15.81], [1.046, 4.84, 21.44], [5.308, 3.094, 21.592], [7.768, 1.427, 22.771], [0.376, 6.836, 21.422], [10.193, 7.008, 13.437], [5.173, 6.433, 19.549], [4.19, 0.959, 17.463], [2.594, 4.842, 22.742], [3.395, 10.144, 23.328], [8.807, 4.287, 20.893], [7.321, 7.213, 20.549], [-0.024, 3.038, 21.699], [7.353, 4.586, 19.351], [6.013, 8.575, 22.424], [6.862, 6.414, 23.12], [3.8, 4.747, 21.097], [6.328, 4.812, 21.215], [2.563, 2.331, 17.691], [8.728, 9.948, 22.733], [1.14, 8.784, 21.97], [8.107, 8.393, 19.037], [7.063, 9.829, 19.86], [2.988, 9.133, 19.452], [7.87, 6.402, 16.64], [7.989, 8.048, 22.294], [8.515, 3.015, 18.526], [9.137, 3.097, 23.252], [6.481, 5.108, 17.474], [1.463, 3.172, 23.305], [1.564, 6.598, 23.183], [1.118, 1.181, 21.764], [4.466, 10.407, 19.164], [7.64, 1.241, 19.479], [6.224, 2.938, 19.524], [9.413, 8.051, 17.274], [10.225, 10.277, 21.171], [3.868, 8.217, 21.221], [1.998, 3.546, 15.446], [6.122, 3.398, 15.229], [6.152, 0.484, 23.51], [8.598, 5.818, 13.774], [4.493, 7.419, 15.721], [0.873, 4.488, 17.417], [8.094, 7.726, 14.97], [4.785, 6.367, 17.711], [0.813, 1.168, 18.455], [6.688, 7.86, 17.474], [7.9, 4.74, 22.618], [8.805, 5.991, 18.481], [6.431, 1.365, 21.206], [9.484, 10.631, 19.169], [7.586, 0.939, 17.438], [6.662, 3.179, 23.101], [9.292, 6.473, 22.63], [3.818, 1.367, 21.257], [4.019, 6.455, 23.141], [2.909, 8.738, 16.186], [2.693, 1.563, 22.903], [1.344, 10.147, 19.761], [4.916, 2.108, 13.918], [9.96, 9.718, 13.515], [10.119, 8.268, 15.19], [9.456, 2.401, 12.752], [10.407, 3.701, 15.575], [3.258, 3.394, 13.95], [3.329, 7.853, 17.996], [6.979, 5.423, 14.937], [1.186, 6.246, 12.49], [6.055, 1.031, 11.766], [6.169, 8.949, 15.228], [9.916, 8.464, 12.032], [1.025, 7.031, 19.471], [5.277, 2.394, 16.673], [4.283, 6.339, 12.195], [1.252, 7.452, 16.232], [5.17, 6.241, 14.258], [1.55, 9.721, 14.896]]}, "run_times": ["melt and quench of 2 cells with the learned potential PET-MAD, 64 runs (162 atoms): 2,001 to 4,975 s each on 4 vCPUs (AMD EPYC, Intel Xeon).", "r²SCAN relaxation, 128 runs (162 atoms): 108 to 693 s each on 16 vCPUs (AMD EPYC, Intel Xeon).", "HSE06 single point, 4 runs (162 atoms): 415 to 692 s each on 16 vCPUs (AMD EPYC)."]}